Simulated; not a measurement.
{"formula": "C18H9Cl3N6O3", "space_group": "P-1", "property": "Bader charges", "method": {"name": "r²SCAN+rVV10, with Bader's analysis of the density", "program": "our DFT code", "known_error": "In our tests on over 100 crystals, our DFT code's and VASP's mean charges of an element differed by 0.01 e in the median, and by about 0.3 e at most, in perchlorates, where our DFT code's match a calculation with all the electrons."}, "notes": ["Sites are numbered by element in the order of the structure's list, and are given only where an element's atoms differ by 0.05 e or more.", "A Bader charge is not an oxidation state: in a salt it's usually smaller, and in an alloy it also counts how the atoms share the space.", "Our own script averages the atoms' charges, and gives any maximum of the density on a bond between two like atoms of a non-metal or metalloid to those atoms.", "The remaining notes are on the crystal's structure and ground state.", "In a crystal of molecules, the gap in r²SCAN+rVV10 was typically 35 to 45% narrower than by G₀W₀ in our tests."], "values": {"mean_charges_e": {"C": 0.61, "H": 0.11, "O": -1.19, "N": -1.28, "Cl": -0.23}, "charges_of_unlike_sites_e": {"C1": 1.17, "C2": 0.63, "C3": 0.05, "C4": 0.45, "C5": 0.64, "C6": 0.69, "C7": 0.64, "C8": 0.46, "C9": 0.05, "C10": 1.2, "C11": 0.68, "C12": 0.61, "C13": 0.04, "C14": 0.47, "C15": 0.71, "C16": 0.6, "C17": 1.17, "C18": 0.64, "H1": 0.12, "H2": 0.11, "H3": 0.09, "H4": 0.1, "H5": 0.12, "H6": 0.15, "H7": 0.09, "H8": 0.12, "H9": 0.09, "N1": -1.25, "N2": -1.3, "N3": -1.26, "N4": -1.31, "N5": -1.3, "N6": -1.25}, "mean_basin_volumes_Å3": {"C": 8.9, "H": 6.2, "O": 14.2, "N": 15.9, "Cl": 30.7}}, "structure": {"cell": {"a": 9.573, "b": 10.386, "c": 10.846, "alpha": 73.29, "beta": 67.72, "gamma": 69.59}, "sites": [["C", "2i", 0.0013, 0.3254, 0.0999], ["C", "2i", 0.0177, 0.511, 0.2162], ["C", "2i", 0.0942, 0.1012, 0.8714], ["C", "2i", 0.1022, 0.1325, 0.9842], ["C", "2i", 0.131, 0.6062, 0.8058], ["C", "2i", 0.1464, 0.4402, 0.1234], ["C", "2i", 0.1938, 0.9692, 0.4968], ["C", "2i", 0.1992, 0.9813, 0.8255], ["C", "2i", 0.2125, 0.0501, 0.0489], ["C", "2i", 0.2311, 0.0027, 0.5948], ["C", "2i", 0.228, 0.6897, 0.3646], ["C", "2i", 0.3138, 0.1279, 0.3371], ["C", "2i", 0.3109, 0.895, 0.8865], ["C", "2i", 0.316, 0.9326, 0.9969], ["C", "2i", 0.3497, 0.157, 0.4372], ["C", "2i", 0.3456, 0.6115, 0.422], ["C", "2i", 0.3982, 0.772, 0.1769], ["C", "2i", 0.4782, 0.3058, 0.7699], ["H", "2i", 0.0019, 0.1628, 0.8269], ["H", "2i", 0.0265, 0.5859, 0.2627], ["H", "2i", 0.1282, 0.893, 0.5248], ["H", "2i", 0.2438, 0.6265, 0.7786], ["H", "2i", 0.2146, 0.0711, 0.1402], ["H", "2i", 0.323, 0.5461, 0.5215], ["H", "2i", 0.347, 0.1807, 0.2328], ["H", "2i", 0.3585, 0.3028, 0.8276], ["H", "2i", 0.3889, 0.7996, 0.8513], ["O", "2i", 0.0195, 0.759, 0.9617], ["O", "2i", 0.1828, 0.9366, 0.7234], ["O", "2i", 0.4351, 0.8498, 0.0518], ["N", "2i", 0.1208, 0.5138, 0.7495], ["N", "2i", 0.1401, 0.3482, 0.0648], ["N", "2i", 0.236, 0.0323, 0.3691], ["N", "2i", 0.2515, 0.7685, 0.2432], ["N", "2i", 0.3107, 0.0946, 0.565], ["N", "2i", 0.4936, 0.6141, 0.3512], ["Cl", "2i", 0.0349, 0.6852, 0.4568], ["Cl", "2i", 0.3259, 0.4757, 0.0774], ["Cl", "2i", 0.4465, 0.284, 0.3974]], "relaxed_in": "r²SCAN+rVV10", "starting_structure": "a measured one from the Crystallography Open Database"}, "ground_state": {"method": "r²SCAN+rVV10", "program": "our DFT code", "energy_above_hull_meV_per_atom": 356, "magnetic_order": "none"}, "notes_on_the_results": {"notes": ["The basins leave out 3% of the cell, where the density is under 0.001 electrons per bohr³.", "The remaining notes are on the crystal's structure and ground state.", "Its volume ends 5% smaller than in the measured structure from which it began. The calculation leaves out thermal and zero-point expansion."]}, "run_times": {"this_property": ["Our DFT code, r²SCAN+rVV10 single point with Bader charges (78 atoms, 48 k-points): 1.9 min on 16 vCPUs (Intel Xeon)."]}}